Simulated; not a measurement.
{"formula": "Ca3RhN3", "space_group": "P6_3/m", "property": "orbital make-up of the electronic states", "method": {"name": "r²SCAN, with Löwdin's projections of the states", "program": "our DFT code", "known_error": "In our tests on 61 crystals, our DFT code and VASP agreed within 0.05 eV on a centre and 1 point on a share nine times in ten, but another choice of orbitals often changes a share by 10 to 60% of itself, and typically moves a centre by 0.1 eV, or by 0.3 for an early metal's d and 0.7 for a metal's p."}, "notes": ["Our DFT code projects the states on free atoms' orbitals, made orthogonal by Löwdin's method, and our own script averages over energy, so counts and shares are approximate.", "A shell's centre is the mean energy of the middle 80% of its filled states, over all its element's atoms, and its marks are the means around their 10% and 90% points. Its count includes its share of the bonds, so a formally empty shell has one too.", "What a shell has below the lowest energy that is counted, as in the 2s bands of N, O and F, is left out, so its count can be short.", "Energies are from the Fermi level, and states are counted down to −12 eV. A shell may have gaps between its marks, so its centre is a mean and needn't be a level. Weight in a distant band can pull a mark far out, and the centre too.", "Densities of states are of both spins, and are converged to about 5%, except beside narrow peaks and in dips. Those at the Fermi level are averaged over about 0.1 eV, so beside a steep edge they take in its tail.", "The rest of the states lies in shells that aren't named, such as most elements' outer s, or in no orbital, as between the atoms. Most metals' empty p shells aren't projected on, so their neighbours' counts and shares take in part of that weight.", "The empty d shell of Ca is projected on for the shares, and not for the counts.", "The d shell of Ca is wide enough to take in part of the neighbours' states, so its weight at the Fermi level can be too high."], "caution": "The crystal's structure or ground state is in some doubt; see the notes after the results.", "values": {"filled_shells": {"Rh 4d": {"electrons_per_atom": 7.5, "centre_eV": -3.87, "lower_mark_eV": -5.7, "upper_mark_eV": -0.5}, "N 2p": {"electrons_per_atom": 4.5, "centre_eV": -3.19, "lower_mark_eV": -5.3, "upper_mark_eV": -0.8}}, "states_at_the_fermi_level_per_eV_per_atom": 0.53, "mean_states_per_eV_per_atom_in_ranges_from_the_fermi_level": {"−1.5 to 0 eV": 0.38, "−0.3 to 0 eV": 0.43, "0 to 0.3 eV": 0.33, "0 to 1.5 eV": 0.4}, "shares_at_the_fermi_level_percent": {"N 2p": 43, "Rh 4d": 29, "Ca 3d": 21, "the rest": 7}, "states_at_the_fermi_level_per_eV_per_atom_of_its_element": {"Ca 3d": 0.25, "Rh 4d": 1.08, "N 2p": 0.53}}, "structure": {"cell": {"a": 7.286, "c": 4.945}, "sites": [["Ca", "6h", 0.3617, 0.0962, 0.25], ["Rh", "2c", "1/3", "2/3", 0.25], ["N", "6h", 0.1006, 0.7153, 0.25]], "relaxed_in": "r²SCAN", "starting_structure": "a calculated one from the Materials Project"}, "ground_state": {"method": "r²SCAN", "program": "our DFT code", "energy_above_hull_meV_per_atom": 53, "magnetic_order": "none"}, "notes_on_the_results": {"notes": ["Within 1.5 eV of the Fermi level the density of states, per eV and atom and averaged over about 0.1 eV, is highest (1.24) at −0.65 eV. It stays above half of that from −0.78 to −0.43 eV. Unaveraged, it is under 0.002, as in a gap or a very light band, from about −1.83 to −0.78 eV.", "The remaining notes are on the crystal's structure and ground state.", "Another structure of this formula, one from OQMD in space group Cmcm, lies 42 meV per atom below the crystal."]}, "run_times": {"this_property": ["Our DFT code, r²SCAN single point with density of states, 2 runs (14 atoms, 252 k-points, 1,573-point k-mesh for the density of states): 19 to 32 s each on 16 vCPUs.", "Of these, the runs added for the analysis of the shells (methods run: r²SCAN) used 5.1 vCPU-minutes.", "Of these, the runs added for the analysis of the Fermi level (methods run: r²SCAN) used 8.5 vCPU-minutes.", "A calculation may also rest on runs that weren't added for it."]}}